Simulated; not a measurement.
{"formula": "NiV2O6", "space_group": "P4_2/mnm", "property": "band gap and magnetic moments under pressure", "method": {"name": "r²SCAN+U (U = 2.4 eV on Ni and 1 eV on V), from cells of slightly less and more volume with the shape and atoms relaxed, at 0 K", "program": "dft", "known_error": "In our tests of r²SCAN on nine mostly stiff crystals without moments, the gap's dE/d ln V was on average 1.0 eV from the measured one and its dE/dP 7 meV per GPa, though a soft crystal's error per GPa can be many times that, and those tests say nothing of a magnet's slopes."}, "notes": ["The remaining notes are on the crystal's structure and ground state.", "In our tests on oxides of divalent Mn or Ni, the gap in r²SCAN with a U was mostly too narrow, by up to 1.8 eV.", "r²SCAN+U can choose the wrong magnetic order, or give one to a crystal that really has none."], "caution": "Some of these results are doubtful; see the notes after them.", "values": {"gap_slope_with_pressure_meV_per_GPa": null, "gap_slope_with_log_volume_eV": null, "least_direct_gap_slope_with_log_volume_eV": null, "log_moment_slope_with_log_volume": null, "hydrostatic_bulk_modulus_GPa": null}, "structure": {"cell": {"a": 4.558, "c": 8.483}, "sites": [["Ni", "2a", 0, 0, 0], ["V", "4e", 0, 0, 0.3286], ["O", "4f", 0.315, 0.315, 0], ["O", "8j", 0.2956, 0.2956, 0.3191]], "relaxed_in": "r²SCAN+U (U = 2.4 eV on Ni and 1 eV on V)", "starting_structure": "a calculated one from the Open Quantum Materials Database"}, "ground_state": {"method": "r²SCAN+U", "program": "dft", "energy_above_hull_meV_per_atom": 95, "band_gap_eV": 0.83, "magnetic_order": "antiferromagnetic"}, "notes_on_the_results": {"notes": ["The atoms move on by up to 0.15 Å once they are relaxed more tightly, even with no strain, so the numbers that follow may be far off, and don't count as results. With 2% less and more volume (steps of 0.02 in ln V), and the shape and atoms relaxed, in the same magnetic order, the pressure changes by +3.33 and −2.74 GPa, which is a bulk modulus of 152 GPa. Each 1% of volume changes a by 0.40% and c by 0.20%. With no strain, the r²SCAN+U gap comes out at 1.16 eV when the crystal is relaxed again, and not 0.83, so no slope is given. From the squeezed cell to the stretched one, the conduction bands begin 1.143, 1.156 and 1.199 eV above the top of the valence bands. The integral of the spin density's size, which is 0.23 μB per atom, changes by −0.44% when squeezed and by +0.38% when stretched, so d ln m/d ln V is 0.21.", "A small strain leads to a lower energy, so the structure may be unstable, and these results are for it with its symmetry kept.", "The remaining notes are on the crystal's structure and ground state.", "Another structure of this formula, a measured one (COD 2002496) in space group P-1, lies 94 meV per atom below the crystal."]}, "run_times": {"this_property": ["r²SCAN+U relaxation in a fixed cell, 8 runs (36 atoms, 108 k-points, spin-polarised): from 4.2 min (5 steps) to 15 min (13 steps) on 16 vCPUs (Intel Xeon), summing to 57 min.", "r²SCAN+U single point with band energies, 3 runs (36 atoms, 108 k-points, bands at 39 k-points, spin-polarised): 66 to 92 s each on 16 vCPUs (Intel Xeon), summing to 4.0 min.", "Together these used 16 vCPU-hours."]}}